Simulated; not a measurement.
{"formula": "MnHf3Te8", "space_group": "R-3m", "property": "electric field gradients and quadrupole couplings", "method": {"name": "r²SCAN+rVV10", "program": "dft", "known_error": "In our tests on 74 crystals, none a known magnet or with a U, 83 quadrupole couplings lay typically 10% from the measured ones, but small ones can be far off, and in four salts with nearly degenerate d orbitals Fe's Mössbauer splittings were mostly 1.6 to 3 times too large."}, "notes": ["The gradients are for atoms at rest. Vzz is the tensor's principal value of largest size. A coupling is the size of eQVzz/h, for the isotope's tabulated quadrupole moment Q (Stone, IAEA, INDC(NDS)-0833, 2021). A site's number counts its element's sites in the structure's order.", "Spin–orbit coupling is left out, which can move the gradients at and beside Hf and Te. In our tests it moved some heavy elements' by next to nothing, and Bi's in Bi₂Se₃ by over half.", "The gradients are those of the magnetic state, whose order, uneven filling of the orbitals or slight distortion can give a site a gradient or an asymmetry that the structure's symmetry forbids. Where it makes a site's atoms differ, the largest is given. An NQR line leaves out the hyperfine field of that order, which would split it.", "The remaining notes are on the crystal's structure and ground state.", "r²SCAN+rVV10 can give a metal moments that are too large, or that the real one lacks, and can choose the wrong order."], "caution": "Some of these results are doubtful; see the notes after them.", "structure": {"cell": {"a": 7.857, "c": 20.676}, "sites": [["Mn", "3a", 0, 0, 0], ["Hf", "9e", 0.5, 0, 0], ["Te", "6c", 0, 0, 0.2481], ["Te", "18h", 0.1627, 0.8373, 0.0833]], "relaxed_in": "r²SCAN+rVV10", "starting_structure": "a calculated one from the Alexandria database"}, "values": {"sites": {"Mn": {"Vzz_1e21_V_per_m2": -1.65, "asymmetry": 0.0, "Vzz_axis": "along c", "isotope": "55Mn", "quadrupole_coupling_size_MHz": 13.2, "highest_NQR_line_MHz": 3.95}, "Hf": {"Vzz_1e21_V_per_m2": -9.34, "asymmetry": 0.38, "isotope": "177Hf", "quadrupole_coupling_size_MHz": 761, "highest_NQR_line_MHz": 161}, "Te1": {"Vzz_1e21_V_per_m2": -5.76, "asymmetry": 0.0}, "Te2": {"Vzz_1e21_V_per_m2": 21.6, "asymmetry": 0.32}}}, "ground_state": {"method": "r²SCAN+rVV10", "program": "dft", "energy_above_hull_meV_per_atom": 39, "magnetic_order": "ferromagnetic"}, "notes_on_the_results": {"notes": ["By Löwdin's projections, Mn's d orbitals hold 5.47 electrons, and dxy + dx²−y² − (dxz + dyz)/2 − dz² is 0.00, with z along the axis of Vzz. These counts move charge from anions to cations, so they compare only between sites with like neighbours, and to about 0.03 electron. A positive imbalance makes Vzz more positive, but uneven p orbitals, which aren't counted, often outweigh it.", "At Hf, Te1 and Te2, a coarser mesh of k-points may change the gradient by up to a quarter, or by 0.04 × 10²¹ V/m² where it is small.", "The remaining notes are on the crystal's structure and ground state.", "The crystal's relaxation began in space group C2/m with 12 atoms in the primitive cell, and ended within 0.03 Å of the higher symmetry of space group R-3m."]}, "run_times": {"this_property": ["r²SCAN+rVV10 single point with electric field gradients, 2 runs (12 atoms, spin-polarised): 49 s (288 k-points) and 70 s (8×8×8 k-mesh) on 16 vCPUs (AMD EPYC).", "r²SCAN+rVV10 single point (12 atoms, 320 k-points, spin-polarised): 8.8 min on 16 vCPUs (Intel Xeon).", "Together these used 2.9 vCPU-hours."]}}